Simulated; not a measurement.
{"material": "amorphous SiO₂/largely crystalline HfO₂ with an oxide layer of 75% Zr and 25% Nd", "family": "dipole layers between amorphous silica and largely crystalline hafnia", "design": {"dopant": "Zr", "codopant": "Nd", "share": 25}, "added_cations_1e14_per_cm2": {"Nd": 1.81, "Zr": 5.44}, "method": "Learned potentials made this structure. NEP89 quenched the two films, and PET-MAD relaxed them, and then, with every mass set to 25 u, melted the middle of the stack at 5000 K, held it at 3200 K for 4.5 ps, cooled it to 1400 K in 9 ps and then to 100 K, and relaxed it. r²SCAN in our DFT code at 500 eV (PAW, Γ point, dipole correction) then relaxed it for up to 12 steps, towards 0.12 eV/Å. Atoms tagged 0 stayed where the potentials put them, and those tagged 2 moved as one body. The undoped stacks' and crystalline oxides' values were calculated beforehand in our DFT code, with the same PAW files. A threshold shift is the vacuum step of a blank, which is the same stack with a layer of HfO₂, less this stack's. The learned potential is poor for open 4f shells, so it melted La in place of Nd, and only the DFT relaxation tells the two apart. There Nd is trivalent, with its 4f electrons held in the core, so their levels are left out of the gap.", "check_against_measurements": "This method missed its check: for six elements, differences between mean shifts were 0.32 V off, where 0.25 was allowed and predicting no change gives 0.44. That supports a large change's direction, and not its size. The other quantities are unchecked. No measured shift was compared for Nd. No measured shift was compared for Zr.", "limits": "There is no silicon channel, gate metal or fixed charge, and the layer was put at the interface by hand. The potentials have no explicit long-range electrostatics. PET-MAD's energies favour large dipoles more than r²SCAN's do, so it probably exaggerates differences between layers. The slab's free faces can set its gap. The melt's height is fixed by an assumed volume for each oxide, which the added thickness mostly repeats.", "note": "This is one small glass. Its step scatters from glass to glass by 0.6 to 1.2 V, depending on the layer, so only the mean of many is a prediction. A state's shares are as our DFT code divides it among the atoms, and another division would give other shares.", "caution": "Some of these results are doubtful; see the notes after them.", "zero_of_the_shifts": "The blank only adds HfO₂ to HfO₂, which should shift nothing, yet its vacuum step lies 0.26 ± 0.05 V from that of the stack with no layer, for an unknown cause. So the zero of these shifts is unsure by about that much, and those from the blank were mostly more negative than the measured ones. This layer's mean shift is negative from the blank and positive from the stack with no layer, so the calculation doesn't show which way it moves a threshold.", "threshold_shift_of_all_cells_V": {"mean": -0.208, "standard_error": 0.073, "cells": 128, "mean_from_the_stack_with_no_layer": 0.056}, "r2SCAN": {"vacuum_step_hafnia_less_silica_eV": -1.69, "slab_gap_eV": 3.913, "highest_filled_state_shares": {"O": 0.94, "Si": 0.0, "Hf": 0.06, "Nd": 0.0, "Zr": 0.0}, "lowest_empty_state_shares": {"O": 0.39, "Si": 0.0, "Hf": 0.6, "Nd": 0.0, "Zr": 0.01}, "threshold_shift_V": 0.063, "largest_force_left_eV_per_angstrom": 0.093, "dopants": {"Nd": {"effective_coordination_number": 6.0, "oxygen_bond_angstrom": 2.442, "share_of_its_oxygens_on_Si": 0.31, "share_of_its_oxygens_on_Hf": 0.62}, "Zr": {"effective_coordination_number": 5.12, "oxygen_bond_angstrom": 2.075, "share_of_its_oxygens_on_Si": 0.44, "share_of_its_oxygens_on_Hf": 0.44}}, "Si_O_Si_bridges": 41, "oxygens_on_one_Si": 14, "O_O_bonds": 0}, "structure_from_the_learned_potentials": {"cell_angstrom": [10.5, 10.5, 29.0], "elements": "O O O Si O Si Si Si O O O O O O Si O Si Si O O O O O O Si O Si O O Si Si Si O Si O O O Si Si O O O O O O O O Si O O O Si O Si O O O O O O Si O Si O Si O Si O Si O Si O O O O O O O Hf O O O O O O Hf Hf Hf O Hf O Hf O O Hf O O O O O O O O O O Hf O O Hf O O O O Hf O Hf Hf O O O O Hf O Hf O O Hf O O O Hf Hf O O Hf Hf Hf Hf O Hf Hf O O Hf O O Nd Zr O Zr O Nd Zr O O Zr O O O O O O Zr O O Zr O", "tags": "10100011111111100111100011000101010111110011101110101110000000100111000011211211212212221111122212121121122211221111222221211221111121222221222111111111111111111111111", "positions_angstrom": [[5.895, 7.16, 11.522], [4.009, 0.845, 5.693], [7.083, 0.014, 11.964], [4.506, 9.771, 5.808], [3.148, 3.468, 6.16], [2.521, 4.906, 6.757], [3.731, 4.963, 9.652], [9.124, 2.988, 9.228], [5.348, 1.555, 10.555], [10.419, 6.078, 10.593], [1.319, 4.456, 12.291], [5.692, 0.829, 14.158], [2.752, 5.94, 10.487], [5.898, 3.248, 15.843], [7.919, 3.381, 12.027], [4.399, 2.02, 8.053], [7.486, 9.611, 5.999], [4.051, 1.997, 9.678], [3.4, 1.862, 12.787], [2.838, 1.05, 10.252], [4.604, 9.869, 12.03], [7.993, 0.663, 5.858], [10.472, 0.589, 6.242], [8.596, 8.468, 5.585], [5.712, 0.041, 11.092], [9.488, 3.765, 12.395], [9.773, 7.464, 6.141], [3.448, 8.718, 5.097], [9.188, 4.302, 8.27], [2.333, 1.109, 11.806], [3.411, 1.947, 6.756], [9.01, 6.938, 10.805], [0.634, 7.739, 5.251], [0.407, 3.318, 11.625], [2.069, 1.305, 7.414], [0.004, 9.11, 13.571], [1.383, 7.389, 12.211], [7.159, 0.688, 13.434], [1.414, 6.777, 10.69], [7.988, 2.989, 10.42], [2.666, 6.396, 6.049], [0.243, 10.16, 8.638], [9.373, 8.412, 10.18], [3.488, 3.447, 10.106], [7.677, 2.18, 13.099], [9.349, 5.873, 6.068], [5.944, 9.752, 9.734], [1.471, 8.81, 13.044], [1.4, 7.999, 9.633], [8.902, 1.745, 8.136], [7.781, 6.321, 9.952], [9.834, 4.478, 6.782], [5.302, 5.208, 9.893], [6.627, 2.116, 16.828], [0.04, 3.09, 10.045], [1.863, 9.152, 6.937], [10.144, 7.732, 7.718], [6.03, 9.548, 5.226], [9.42, 3.087, 5.976], [0.948, 4.583, 6.931], [9.185, 1.55, 6.536], [3.348, 5.159, 8.114], [6.163, 6.567, 10.044], [7.209, 9.273, 7.562], [2.166, 7.961, 5.822], [7.527, 5.577, 17.872], [0.013, 8.608, 9.029], [8.714, 6.874, 12.413], [1.078, 0.036, 7.298], [4.611, 9.432, 7.406], [5.838, 8.989, 8.36], [5.655, 7.423, 8.749], [8.502, 4.326, 20.286], [9.723, 2.394, 18.805], [1.792, 4.247, 23.851], [10.431, 0.413, 16.384], [8.238, 8.223, 19.706], [4.231, 0.738, 23.901], [9.322, 5.983, 16.798], [2.012, 9.731, 18.053], [1.827, 2.5, 21.894], [8.16, 0.395, 19.527], [1.791, 0.747, 23.847], [7.044, 7.741, 23.852], [0.687, 0.567, 20.27], [5.669, 4.241, 22.378], [0.42, 4.244, 22.375], [8.337, 5.99, 23.475], [8.319, 8.957, 16.853], [7.892, 2.533, 19.916], [1.73, 5.608, 17.781], [1.243, 6.11, 19.612], [8.003, 10.266, 14.5], [4.234, 4.24, 23.902], [5.668, 0.739, 22.379], [9.482, 0.743, 23.903], [3.02, 7.41, 19.57], [1.829, 9.492, 21.893], [9.818, 6.312, 18.783], [9.484, 4.242, 23.901], [1.5, 2.558, 17.624], [4.708, 9.351, 18.828], [9.8, 2.495, 22.085], [10.253, 7.388, 15.744], [5.31, 5.714, 14.476], [8.335, 9.49, 23.477], [9.805, 9.495, 22.088], [4.552, 2.49, 22.088], [6.706, 9.572, 19.825], [0.663, 4.267, 20.299], [7.079, 5.992, 21.892], [9.803, 5.992, 22.082], [3.278, 0.869, 15.296], [4.69, 2.535, 19.551], [5.942, 7.415, 20.107], [7.932, 6.126, 19.781], [8.334, 2.492, 23.478], [4.554, 9.489, 22.085], [7.08, 9.486, 21.894], [7.043, 4.244, 23.848], [1.793, 7.741, 23.845], [4.717, 7.209, 18.572], [1.83, 5.989, 21.889], [6.12, 5.394, 16.215], [5.938, 7.444, 16.941], [4.554, 5.99, 22.085], [0.418, 0.745, 22.378], [7.87, 5.999, 15.219], [3.039, 3.693, 19.456], [5.802, 0.898, 20.33], [2.58, 9.478, 19.907], [1.352, 2.437, 19.674], [9.485, 7.74, 23.898], [0.71, 8.03, 20.236], [0.42, 7.741, 22.373], [5.672, 7.739, 22.378], [3.084, 5.989, 23.474], [3.084, 2.491, 23.476], [4.234, 7.739, 23.902], [2.911, 4.084, 17.328], [3.085, 9.488, 23.476], [7.077, 2.49, 21.895], [7.04, 0.74, 23.848], [10.069, 2.384, 16.857], [4.564, 5.355, 17.633], [10.098, 4.314, 16.06], [9.919, 9.552, 18.816], [4.144, 2.459, 14.54], [2.567, 8.501, 14.177], [6.474, 9.184, 15.98], [6.598, 2.668, 18.378], [10.499, 5.703, 13.65], [3.667, 0.268, 17.278], [0.91, 1.84, 12.045], [4.173, 2.279, 17.559], [4.188, 9.656, 13.984], [4.406, 9.323, 16.091], [2.045, 10.076, 12.244], [5.947, 8.456, 14.152], [5.776, 4.02, 20.334], [8.166, 2.113, 16.388], [6.994, 4.617, 12.427], [9.682, 9.403, 15.361], [3.003, 3.82, 15.349], [3.178, 0.989, 19.669], [6.656, 6.484, 13.242], [6.052, 0.576, 16.913]]}, "structure_after_r2SCAN": {"cell_angstrom": [10.5, 10.5, 29.0], "elements": "O O O Si O Si Si Si O O O O O O Si O Si Si O O O O O O Si O Si O O Si Si Si O Si O O O Si Si O O O O O O O O Si O O O Si O Si O O O O O O Si O Si O Si O Si O Si O Si O O O O O O O Hf O O O O O O Hf Hf Hf O Hf O Hf O O Hf O O O O O O O O O O Hf O O Hf O O O O Hf O Hf Hf O O O O Hf O Hf O O Hf O O O Hf Hf O O Hf Hf Hf Hf O Hf Hf O O Hf O O Nd Zr O Zr O Nd Zr O O Zr O O O O O O Zr O O Zr O", "tags": "10100011111111100111100011000101010111110011101110101110000000100111000011211211212212221111122212121121122211221111222221211221111121222221222111111111111111111111111", "positions_angstrom": [[5.929, 7.124, 11.47], [4.009, 0.845, 5.693], [7.12, -0.034, 11.901], [4.506, 9.771, 5.808], [3.148, 3.468, 6.16], [2.521, 4.906, 6.757], [3.754, 4.954, 9.644], [9.145, 2.976, 9.21], [5.361, 1.566, 10.574], [10.439, 6.03, 10.51], [1.365, 4.4, 12.207], [5.761, 0.727, 14.094], [2.804, 5.954, 10.487], [6.009, 3.135, 15.663], [7.966, 3.32, 11.999], [4.399, 2.02, 8.053], [7.486, 9.611, 5.999], [4.078, 2.005, 9.668], [3.403, 1.721, 12.706], [2.86, 1.034, 10.154], [4.621, 9.835, 11.985], [7.993, 0.663, 5.858], [10.472, 0.589, 6.242], [8.596, 8.468, 5.585], [5.728, 0.04, 11.069], [9.536, 3.695, 12.364], [9.773, 7.464, 6.141], [3.448, 8.718, 5.097], [9.188, 4.302, 8.27], [2.334, 1.014, 11.695], [3.411, 1.947, 6.756], [9.035, 6.896, 10.734], [0.634, 7.739, 5.251], [0.452, 3.253, 11.577], [2.069, 1.305, 7.414], [-0.005, 9.219, 13.376], [1.335, 7.312, 12.197], [7.232, 0.614, 13.374], [1.427, 6.736, 10.654], [8.019, 2.948, 10.399], [2.666, 6.396, 6.049], [0.243, 10.16, 8.638], [9.388, 8.39, 10.17], [3.503, 3.446, 10.116], [7.734, 2.112, 13.063], [9.349, 5.873, 6.068], [5.946, 9.781, 9.704], [1.454, 8.802, 12.903], [1.411, 7.981, 9.624], [8.902, 1.745, 8.136], [7.805, 6.288, 9.881], [9.834, 4.478, 6.782], [5.335, 5.171, 9.841], [6.75, 2.012, 16.645], [0.073, 3.054, 10.002], [1.863, 9.152, 6.937], [10.144, 7.732, 7.718], [6.03, 9.548, 5.226], [9.42, 3.087, 5.976], [0.948, 4.583, 6.931], [9.185, 1.55, 6.536], [3.348, 5.159, 8.114], [6.19, 6.53, 9.996], [7.209, 9.273, 7.562], [2.166, 7.961, 5.822], [7.655, 5.477, 17.704], [0.028, 8.606, 9.024], [8.751, 6.81, 12.341], [1.078, 0.036, 7.298], [4.611, 9.432, 7.406], [5.838, 8.989, 8.36], [5.655, 7.423, 8.749], [8.639, 4.268, 20.111], [9.837, 2.356, 18.603], [1.919, 4.172, 23.645], [10.49, 0.304, 16.335], [8.361, 8.162, 19.53], [4.358, 0.663, 23.695], [9.419, 5.959, 16.608], [2.085, 9.613, 17.87], [1.954, 2.426, 21.688], [8.284, 0.336, 19.332], [1.918, 0.672, 23.642], [7.17, 7.667, 23.646], [0.79, 0.49, 20.063], [5.795, 4.166, 22.172], [0.547, 4.169, 22.17], [8.463, 5.915, 23.27], [8.473, 8.76, 16.705], [8.013, 2.492, 19.717], [1.839, 5.535, 17.586], [1.343, 6.039, 19.405], [8.074, 10.186, 14.433], [4.36, 4.165, 23.696], [5.795, 0.664, 22.173], [9.608, 0.668, 23.698], [3.117, 7.294, 19.389], [1.956, 9.417, 21.688], [9.935, 6.264, 18.584], [9.611, 4.167, 23.695], [1.615, 2.472, 17.42], [4.775, 9.251, 18.674], [9.926, 2.42, 21.88], [10.382, 7.282, 15.452], [5.364, 5.656, 14.405], [8.462, 9.415, 23.271], [9.932, 9.42, 21.882], [4.678, 2.415, 21.882], [6.835, 9.508, 19.605], [0.792, 4.193, 20.092], [7.205, 5.918, 21.686], [9.93, 5.918, 21.876], [3.35, 0.747, 15.184], [4.813, 2.448, 19.344], [6.059, 7.333, 19.907], [8.052, 6.062, 19.589], [8.46, 2.417, 23.272], [4.68, 9.414, 21.88], [7.206, 9.412, 21.689], [7.17, 4.169, 23.642], [1.92, 7.666, 23.639], [4.818, 7.126, 18.388], [1.956, 5.914, 21.683], [6.233, 5.264, 16.083], [6.066, 7.338, 16.8], [4.68, 5.915, 21.879], [0.544, 0.671, 22.172], [7.956, 5.926, 15.056], [3.158, 3.592, 19.264], [5.914, 0.814, 20.125], [2.676, 9.355, 19.712], [1.46, 2.358, 19.468], [9.612, 7.665, 23.692], [0.826, 7.986, 20.024], [0.547, 7.666, 22.167], [5.798, 7.664, 22.172], [3.211, 5.914, 23.268], [3.21, 2.416, 23.271], [4.36, 7.664, 23.696], [3.017, 4.011, 17.148], [3.211, 9.414, 23.27], [7.204, 2.415, 21.69], [7.167, 0.666, 23.642], [10.175, 2.324, 16.668], [4.676, 5.248, 17.478], [10.185, 4.281, 15.882], [10.035, 9.505, 18.656], [4.217, 2.346, 14.41], [2.529, 8.564, 14.074], [6.599, 9.084, 15.862], [6.724, 2.606, 18.177], [10.481, 5.627, 13.52], [3.737, 0.182, 17.15], [0.929, 1.766, 11.994], [4.296, 2.191, 17.355], [4.252, 9.551, 13.924], [4.524, 9.215, 15.993], [2.026, 9.95, 11.952], [6.036, 8.369, 14.052], [5.911, 3.931, 20.128], [8.285, 2.036, 16.186], [7.037, 4.552, 12.381], [9.8, 9.322, 15.223], [3.111, 3.733, 15.188], [3.286, 0.888, 19.419], [6.704, 6.431, 13.17], [6.213, 0.461, 16.812]]}, "notes_on_the_results": {"known_limit": "Where our DFT code holds a lanthanide's 4f shell in the core, it uses pslibrary's PAW files with an added f projector. That projector was set by agreement with VASP, so a repeat in VASP isn't wholly independent. "}, "run_times": ["melt and quench of 2 cells with the learned potential PET-MAD, 64 runs (167 atoms): 2,151 to 5,577 s each on 4 vCPUs (AMD EPYC, Intel Xeon).", "r²SCAN relaxation in our DFT code, 128 runs (167 atoms): 138 to 775 s each on 16 vCPUs (AMD EPYC, Intel Xeon).", "HSE06 single point in our DFT code, 4 runs (167 atoms): 468 to 963 s each on 16 vCPUs (AMD EPYC, Intel Xeon)."]}